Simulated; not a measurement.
{"title": "Further dissociation, on bare Ru(0001): first SiH₂Cl₂ dissociates at its bond to Cl; and in this step the fragment gives Cl to the face", "sort": "further dissociation", "process": "Steps of this sort occur in chemical vapour and atomic layer deposition. These molecules and this surface are one of many combinations that were calculated for comparison, and need not be a working process.", "equation": "SiH₂Cl* → SiH₂* + Cl*", "notation": "A star marks what is bound to the surface.", "surface": "bare Ru(0001), carrying the product of SiH₂Cl₂ → SiH₂Cl* + Cl*. Its Si atom is bonded to three Ru of the face's own", "molecules": ["SiH₂Cl₂, dichlorosilane (DCS)"], "series": [{"series": "on several surfaces: first SiH₂Cl₂ dissociates at its bond to Cl; and in this step the fragment gives Cl to the face", "what_changes": "the surface", "here": "bare Ru(0001)"}, {"series": "on bare Ru(0001): SiH₂Cl₂ loses one Cl after another, the first as it arrives from the gas", "what_changes": "the number of ligands already lost", "here": 1}], "method": {"slab": "The slab was cut from the bulk crystal, with 4 atomic layers. The lowest 2 are held at the bulk's places. The cell has r²SCAN+rVV10's own lattice constants. For this record DFT relaxed all but the 32 held atoms of the slab's 69 (Ru₆₄SiH₂Cl₂), in a periodic cell of 10.79 by 10.79 Å at 120° (1.01 nm²) that is 22.5 Å high.", "dft": "Plane-wave PAW DFT in our DFT code, with a cutoff of 510 eV (around which the plane waves fade out), a 3×3 mesh of k-points shifted from Γ by 0.5 and 0.5 of a step, Gaussian smearing of 0.2 eV and a dipole correction. Structures were converged on r²SCAN+rVV10's own forces, to 0.03 eV/Å unless a doubt says otherwise, by our optimiser, in which a learned potential only chooses the next point. Each energy is then a single point with a search for lower electronic states, magnetic ones included. The values in rev-vdW-DF2 and RPBE are such single points on r²SCAN+rVV10's structures, and not those methods' own minima or saddles. RPBE has no dispersion term, so can put a state that dispersion binds, as it does a large adsorbed molecule, far too high.", "search": "Paths were searched with the potential PET-MAD (PET-MAD-S 1.6, learned from r²SCAN without spin), with D3(BJ) added. From 3 choices of reacting atoms it relaxed 224 poses with the bonds half made, tried to climb from 32 of them to saddles, and drove the bonds from 20 other starts, and found 46 paths, repeats included. The choices were of these sorts: towards a RuH bonded to nine Ru and one Si; towards a Ru atom bonded to nine Ru and one Si. A second learned potential made 161 further searches for saddles. 8 of the lowest paths were then tried in DFT. The record gives one that runs downhill from the gas if there is one, and otherwise the lowest, preferring those without side reactions. Each saddle has a negative curvature in DFT, and was followed down on both sides. A lower path, or another reaction altogether, may exist.", "zero_point_terms": "They are harmonic, from the vibrations of 7 atoms at and around the reacting bonds, with all the others held. Each is for r²SCAN+rVV10's own states, and needn't suit a method whose value is between others.", "warnings": "The optimiser's points go through the program's interface for dynamics, which can warn of a trajectory's energy whenever the search jumps to an unrelated structure. A real change of electronic state at a given structure shows against its single point, and is then listed as a doubt."}, "known_errors": ["This sort of step hasn't been checked against measurements. Where 17 of our saddles' energies from the gas were set against experiments, mostly for small molecules on silicon and metals, r²SCAN+rVV10 was off by 0.38 eV on average (70% of their mean size), and too low in 16. On the same structures the error was 0.30 eV (55%) in rev-vdW-DF2, 0.28 eV (51%) in RPBE.", "In 97 random steps of this kind, searched with one potential, a second search with twice the tries found a path more than 0.1 eV lower, or one with no barrier, in 16, where barriers averaged 0.9 eV. Three slower ones hadn't ended, and neither search can find a mechanism that wasn't among its routes.", "On our structures, mostly of non-metals, VASP's single points repeated 133 of r²SCAN+rVV10's barriers to 0.008 eV on average (1% of their mean size), and 159 reaction energies to 0.012 eV (1%). A finer k-mesh moved such values by under 0.01 eV on average (under 1%), and by 0.17 eV at most.", "Energies are electronic ones, extrapolated to no smearing, with no zero-point, thermal or entropy terms and no spin–orbit coupling. They hold for this slab and coverage, and the slab's size wasn't varied for this case."], "doubts": ["Some of these results are doubtful; see the notes after them."], "reacting_bonds": {"site_and_mechanism": "towards a RuH bonded to nine Ru and one Si", "bonds_to_break": ["Si65–Cl68"], "pairs_that_the_search_drew_together": ["Cl68–Ru51"]}, "outcome": "One saddle was found on the path.", "values": [{"quantity": "barrier"}, {"quantity": "reverse barrier"}, {"quantity": "reaction energy"}, {"quantity": "reaction energy to the lowest product found"}], "states": {"about": "All of these are r²SCAN+rVV10's, unless a key names another method. An atom's number is its place in the cell, and a bonded neighbour is any atom within about 1.3 times the sum of the covalent radii, which at a saddle can be a mere contact. Energies count from the surface before the step, with any arriving gas far away. An imaginary wavenumber is from DFT's curvature along a direction that the optimiser's model gave, so its size is a lower limit. Stiff vibrations are the harmonic ones above 1300 cm⁻¹, of the atoms around the reacting bonds alone. A d band's centre is taken from 10 eV below the Fermi level to 5 eV above. The dipole is the whole cell's, and is positive where its positive end is on top.", "in_order": [{"state": "the surface before the step", "is": "a minimum", "energy_eV": 0.0, "lengths_Å": {"Si65–Cl68": 2.04, "Cl68–Ru51": 4.04}, "stiff_vibrations_per_cm": [1891, 1896], "bonded_neighbours_Å": {"Ru51": "H67 1.64, Si65 2.34, 9 Ru at 2.61 to 2.85", "Si65": "Cl68 2.04, Ru63 2.33, Ru52 2.34, Ru51 2.34", "Cl68": "Si65 2.04"}, "bader_charges_e": {"Ru51": -0.19, "Si65": 1.52, "Cl68": -0.77}, "work_function_eV": 5.1, "d_band_centres_from_the_fermi_level_eV": {"Ru51": -1.97}, "dipole_e_Å": 0.03}, {"state": "the path's start", "is": "a minimum", "energy_eV": 0.17, "lengths_Å": {"Si65–Cl68": 2.19, "Cl68–Ru51": 2.55}, "other_bonds_since_the_reactants": "Ru49–H66, Ru50–H67, Ru53–H66, Ru61–H67 and Ru62–H67 formed, and Ru51–H67 parted"}, {"state": "the saddle", "is": "a saddle", "energy_eV": 0.25, "lengths_Å": {"Si65–Cl68": 2.51, "Cl68–Ru51": 2.41}, "imaginary_wavenumber_per_cm": 123, "bonded_neighbours_Å": {"Ru51": "Cl68 2.41, Si65 2.48, 9 Ru at 2.58 to 2.85", "Si65": "Ru63 2.32, Ru52 2.33, Ru51 2.48, Cl68 2.51", "Cl68": "Ru51 2.41, Si65 2.51"}, "bader_charges_e": {"Ru51": 0.03, "Si65": 0.72, "Cl68": -0.54}, "work_function_eV": 5.08, "dipole_e_Å": 0.03, "other_bonds_since_the_reactants": "Ru49–H66, Ru50–H67, Ru53–H66, Ru61–H67 and Ru62–H67 formed, and Ru51–H67 parted"}, {"state": "the path's end", "is": "a minimum", "energy_eV": -0.33, "lengths_Å": {"Si65–Cl68": 3.49, "Cl68–Ru51": 2.51}, "bonded_neighbours_Å": {"Ru51": "Si65 2.45, Cl68 2.51, 9 Ru at 2.62 to 2.86", "Si65": "Ru63 2.29, Ru52 2.32, Ru51 2.45", "Cl68": "Ru55 2.42, Ru50 2.50, Ru51 2.51"}, "bader_charges_e": {"Ru51": -0.02, "Si65": 0.63, "Cl68": -0.47}, "work_function_eV": 4.99, "dipole_e_Å": 0.08, "other_bonds_since_the_reactants": "Ru49–H66, Ru50–H67, Ru50–Cl68, Ru53–H66, Ru55–Cl68, Ru61–H67 and Ru62–H67 formed, and Ru51–H67 parted"}]}, "structures": {"about": "Positions in Å of the reacting groups and the atoms that hold them, with the vacuum along +z. The slab is periodic in its plane, so two bonded atoms may be printed a cell apart. The minima and saddles are r²SCAN+rVV10's.", "the path's start": "Ru50 0.02 3.10 12.31; Ru51 -1.27 5.42 12.37; Ru52 -2.69 7.87 12.38; Ru55 1.37 5.42 12.28; Ru63 -4.13 5.38 12.35; Si65 -2.89 6.28 14.06; Cl68 -1.09 5.39 14.92", "the saddle": "Ru50 0.01 3.09 12.31; Ru51 -1.28 5.42 12.34; Ru52 -2.69 7.86 12.38; Ru55 1.36 5.43 12.29; Ru63 -4.12 5.39 12.36; Si65 -2.83 6.27 14.08; Cl68 -0.61 5.27 14.65", "the path's end": "Ru50 0.01 3.12 12.34; Ru51 -1.30 5.43 12.40; Ru52 -2.70 7.88 12.37; Ru55 1.35 5.43 12.28; Ru63 -4.16 5.38 12.34; Si65 -2.90 6.28 14.04; Cl68 0.20 4.69 14.27"}, "notes_on_the_results": {"doubts": ["On the prepared surface two H had left the Si atom, which the equations don't show.", "The prepared surface is metastable. In r²SCAN+rVV10 the step before also gave a product 0.25 eV lower, in which a further proton or ligand had moved."]}, "run_times": ["search for the lowest product with the learned potential PET-MAD and D3(BJ), 2 runs (69 atoms): 175 to 266 s each on 16 vCPUs (AMD EPYC, Intel Xeon).", "first guesses at the step's saddles with the learned potential PET-MAD and D3(BJ), 2 runs (69 atoms): 162 to 493 s each on 16 vCPUs (AMD EPYC, Intel Xeon).", "relaxations with a learned potential, and not DFT, 2 runs (69 atoms): 23 to 48 s each on one shared H100.", "checks of the proposed structures with the learned potential PET-MAD and D3(BJ), 3 runs (69 atoms): 14 to 34 s each on 8 vCPUs (AMD EPYC).", "r²SCAN+rVV10 relaxation in our DFT code, with the learned potential PET-MAD choosing the steps, 10 runs (64 to 69 atoms): 63 to 260 s each on 16 vCPUs (AMD EPYC).", "r²SCAN+rVV10 single point in our DFT code, with a search for lower electronic states, 13 runs (64 to 69 atoms): 371 to 1,424 s each on 16 vCPUs (AMD EPYC, Intel Xeon).", "r²SCAN+rVV10 relaxation of a molecule in our DFT code, with the learned potential PET-MAD choosing the steps (5 atoms): 16 s on 8 vCPUs (AMD EPYC).", "r²SCAN+rVV10 single point of a molecule in our DFT code, with a search for lower electronic states (5 atoms): 19 s on 8 vCPUs (AMD EPYC).", "search for the step's paths with the learned potential PET-MAD and D3(BJ) (69 atoms): 2,205 s on 16 vCPUs (AMD EPYC).", "searches for saddles and their ends with a learned potential, and not DFT, 3 runs (69 atoms): 5 to 88 s each on one shared H100.", "turning groups about their bonds, with no energies: 1 s on 4 vCPUs (AMD EPYC).", "r²SCAN+rVV10 search for saddles and their ends in our DFT code, with the learned potential PET-MAD choosing the steps (69 atoms): 2,599 s on 16 vCPUs (AMD EPYC).", "rev-vdW-DF2 single point in our DFT code, with a search for lower electronic states, 2 runs (69 atoms): 260 to 520 s each on 16 vCPUs (AMD EPYC, Intel Xeon).", "RPBE single point in our DFT code, with a search for lower electronic states, 2 runs (69 atoms): 184 to 230 s each on 16 vCPUs (AMD EPYC).", "rev-vdW-DF2 single points on 2 structures in our DFT code, with a search for lower electronic states (69 atoms): 615 s on 16 vCPUs (AMD EPYC).", "RPBE single points on 2 structures in our DFT code, with a search for lower electronic states (69 atoms): 400 s on 16 vCPUs (AMD EPYC).", "r²SCAN+rVV10 force constants by finite differences in our DFT code, 3 runs (69 atoms): 749 to 870 s each on 16 vCPUs (AMD EPYC)."]}